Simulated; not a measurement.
{"property": "core-level binding energies and their shifts (XPS)", "surface": "Ir(111), with a quarter layer of O in fcc hollows (2×2)", "species": "EtOH (ethanol), adsorbed whole. Its O is bonded to 1 Ir of the surface. It donates 1 hydrogen bond.", "structure_from": "r²SCAN+rVV10 in our DFT code relaxed it, after a search with a learned potential. It's the lowest structure found in which the adsorbate stays whole, and its reactions, which may lead lower, weren't searched for. In that functional it lies at -1.15 eV from the clean slab and the free adsorbate.", "series": ["Core levels after adsorption of water and the alcohols, ROH, on Ir(111), with a quarter layer of O in fcc hollows (2×2), changing the group R", "Core levels after adsorption of ethyl compounds, EtX, on Ir(111), with a quarter layer of O in fcc hollows (2×2), changing the head group X", "Core levels after adsorption of EtOH on metals with adsorbed O, changing the metal, with its usual cover of O"], "slab": "The slab was cut from the bulk crystal, with 4 atomic layers. The lowest 2 are held at the bulk's places. Here its cell has 64 Ir, 5 O, 2 C and 6 H in all, on 1.02 nm², which makes 0.98 of the added species per nm².", "definition": "A binding energy is the energy that takes one electron out of that atom's core shell, with the other electrons relaxed and the nuclei held, as in the main line of an X-ray photoelectron spectrum (XPS). It counts from the Fermi level. For a shift from a gas, the clean face's work function is added. A shift is this line less the other, so that a positive one is a higher binding energy. Its initial-state part is the change in the depth of the shell's Kohn–Sham level without a hole, and its final-state part is the rest, which is negative where the hole is better screened. Satellites, multiplets and vibrations are left out.", "method": "Plane-wave PAW DFT in VASP 6.6.1, in r²SCAN, RPBE and PBEsol, all on that one structure, with a cutoff of 450 eV, real-space projectors, Gaussian smearing of 0.15 eV, a shifted 3×3 mesh, and the Coulomb kernel cut off across the vacuum. The PAW files are Ir, O, C and H. Each energy is the difference of two self-consistent total energies, with and without the hole (ΔSCF). The hole is spherical and has no spin, and the rest of the core is frozen. The runs have no spin. The electron goes to the Fermi level. Our own classical correction, for a charge and its mirror image with the calculated dipole, takes out the repulsion of the hole's periodic images. Charges are Bader's, from critic2, and count the hole's own. They're only a rough guide to a shift, since a hole makes its atom's basin swell, and the border between two atoms of one element moves easily. So a species' gain of Bader electrons overstates what the hole draws from the slab, most of all where its atom is bonded to the surface. A bond here is a distance within about 0.4 Å of the sum of two covalent radii.", "scale": "The calculation gives only differences, so each functional is made to match one measured line of each element, which no shift depends on: O 1s at 539.9 eV in H2O gas (as given by Ozaki et al., 2016); C 1s at 290.84 eV in CH4 gas (as given by Wang and Chong, 2025); Ir 4f7/2 at 60.8 eV from the Fermi level in iridium (as given by the X-Ray Data Booklet).", "known_errors": "Our lab check was on faces of metals, clean and with atoms or small molecules. r²SCAN missed 19 measured shifts of the substrate's own top atoms by 0.07 eV on average, or 20% of their mean size (RPBE by 0.06 eV and PBEsol by 0.06 eV), and by 0.1 at most, and had the right sign in 15 of the 15 of 0.2 eV or more. It missed 34 binding energies by 0.20 eV on average, or 0.05% (RPBE by 0.26 eV and PBEsol by 0.27 eV), and by 0.7 at most. In a change of those from one species or surface to another it missed by 0.29 eV, or 23% of the changes' mean size. That met our own marks. On the molecules by which we chose the PAW files, r²SCAN's shifts differed on average from those of all-electron PySCF, whose whole core relaxes, by 0.03 eV for O (2%; 8 molecules; 0.05 eV in the final-state part alone) and 0.05 eV for C (1%; 10 molecules; 0.03 eV in the final-state part alone). No all-electron calculation has tested the frozen core of Ir. In tests on Al, Cu or Ru, a line moved by 0.02 eV on average and 0.07 at most with the holes twice as far apart, at the same coverage (6 holes, in PBEsol); by 0.01 eV on average and 0.02 at most with a finer k-mesh (6 holes, in PBEsol); by 0.04 eV on average and 0.14 at most with a cutoff of 600 eV and exact projectors (6 holes, in r²SCAN). At the top of a tall species the holes' distance moved one by 0.11 eV. No thicker slab of a metal was tested. No shift of a surface species from a free molecule was checked against measurements, and such a one also has the error of the face's vacuum level. The lines are for this coverage, and include the field of the species in the other cells. In three PBEsol tests outside metals, a quarter of the coverage moved a line by 0.14 to 0.37 eV, or 14 to 27% of the species' change to the vacuum level. A line also depends on its structure: bonds 0.02 Å shorter moved one molecule's Hf 4f by 0.22 eV.", "substrate": {"about": "Its own lines are of a hole in a supercell of 64 atoms of the bulk crystal, at the slab's calculated lattice. The scales' crystals have lattices of their own, so even a pure metal's line can differ a little from the one that sets its scale.", "binding_energy_eV": {"Ir 4f7/2": {"r²SCAN": 60.81, "RPBE": 60.81, "PBEsol": 60.81}}, "clean_face's_work_function_eV": {"r²SCAN": 5.71, "RPBE": 5.47, "PBEsol": 5.73}, "work_function_with_the_species_in_r²SCAN_eV": 4.79}, "lines": [{"line": "O 1s", "atom": "O1", "which_is": "O in EtOH, bonded to H and C, and to Ir of the surface", "atoms_like_it_with_itself": 1, "bond_lengths_ang": {"H": [0.97], "C": [1.46], "surface Ir": [2.21]}, "hydrogen_bonds": ["donated to O, 2.06 Å from the H"], "height_over_the_clean_face's_outermost_heavy_atom_ang": 1.0, "binding_energy_eV": {"r²SCAN": 532.67, "RPBE": 532.72, "PBEsol": 532.74}, "shifts": [{"from": "free EtOH's O bonded to H and C", "eV": {"r²SCAN": -0.38, "RPBE": -0.54, "PBEsol": -0.36}, "initial-state_part_in_r²SCAN_eV": 2.86, "final-state_part_in_r²SCAN_eV": -3.24}], "in_r²SCAN": {"bader_charge_without_and_with_the_hole_e": [-1.15, -0.77], "species'_gain_of_bader_electrons_with_the_hole": 0.33, "correction_for_the_hole's_images_already_included_eV": -0.06}}, {"line": "C 1s", "atom": "C2", "which_is": "C in EtOH, bonded to 2 H, O and C", "atoms_like_it_with_itself": 1, "bond_lengths_ang": {"H": [1.09, 1.09], "O": [1.46], "C": [1.5]}, "height_over_the_clean_face's_outermost_heavy_atom_ang": 2.0, "binding_energy_eV": {"r²SCAN": 286.03, "RPBE": 286.05, "PBEsol": 285.99}, "shifts": [{"from": "free EtOH's C bonded to 2 H, O and C", "eV": {"r²SCAN": -0.6, "RPBE": -0.74, "PBEsol": -0.63}, "initial-state_part_in_r²SCAN_eV": 1.58, "final-state_part_in_r²SCAN_eV": -2.18}], "in_r²SCAN": {"bader_charge_without_and_with_the_hole_e": [0.41, -0.63], "species'_gain_of_bader_electrons_with_the_hole": 0.32, "correction_for_the_hole's_images_already_included_eV": -0.15}}, {"line": "C 1s", "atom": "C3", "which_is": "C in EtOH, bonded to 3 H and C", "atoms_like_it_with_itself": 1, "bond_lengths_ang": {"H": [1.09, 1.09, 1.09], "C": [1.5]}, "height_over_the_clean_face's_outermost_heavy_atom_ang": 2.3, "binding_energy_eV": {"r²SCAN": 284.37, "RPBE": 284.5, "PBEsol": 284.37}, "shifts": [{"from": "free EtOH's C bonded to 3 H and C", "eV": {"r²SCAN": -0.65, "RPBE": -0.74, "PBEsol": -0.67}, "initial-state_part_in_r²SCAN_eV": 1.23, "final-state_part_in_r²SCAN_eV": -1.88}], "in_r²SCAN": {"bader_charge_without_and_with_the_hole_e": [0.01, -1.12], "species'_gain_of_bader_electrons_with_the_hole": 0.23, "correction_for_the_hole's_images_already_included_eV": -0.24}}, {"line": "Ir 4f7/2", "atom": "Ir4", "which_is": "surface Ir bonded to 9 Ir, and to O of the species", "atoms_like_it_with_itself": 1, "bond_lengths_ang": {"Ir": "2.71 to 2.73", "species O": [2.21]}, "height_over_the_clean_face's_outermost_heavy_atom_ang": -1.2, "binding_energy_eV": {"r²SCAN": 60.45, "RPBE": 60.44, "PBEsol": 60.46}, "shifts": [{"from": "the substrate's own line", "eV": {"r²SCAN": -0.36, "RPBE": -0.37, "PBEsol": -0.34}, "initial-state_part_in_r²SCAN_eV": -0.39, "final-state_part_in_r²SCAN_eV": 0.03}], "in_r²SCAN": {"bader_charge_without_and_with_the_hole_e": [0.13, -0.04], "correction_for_the_hole's_images_already_included_eV": 0.0}}], "agreement_of_the_functionals": {"shifts_whose_sign_they_agree_on": 4, "shifts_whose_sign_they_disagree_on": 0, "their_mean_span": "0.11 eV, or 22% of the shifts' mean size"}, "clean_face's_top_atoms'_binding_energies_in_r²SCAN_eV": ["O bonded to 3 Ir, 0.0 Å deep: 530.22", "Ir bonded to O and 9 Ir, 1.2 Å deep: 60.71", "Ir bonded to 9 Ir, 1.3 Å deep: 60.08", "Ir bonded to 12 Ir, 3.4 Å deep: 60.88"], "structure": {"about": "In Å, with z along the outward normal. The atoms with lines are numbered, and the rest of the species and the slab's nearest atoms follow.", "cell_ang": [[10.844, 0.0, 0.0], [-5.422, 9.391, 0.0], [0.0, 0.0, 21.0]], "atoms": ["O1 0.00 0.00 0.00", "C2 0.94 0.43 1.04", "C3 1.88 -0.69 1.35", "Ir4 0.36 -0.02 -2.18", "H 2.49 -0.95 0.48", "H 1.33 -1.59 1.66", "H 2.55 -0.39 2.15", "H 0.32 0.69 1.90", "H 1.46 1.32 0.69", "H -0.80 0.55 0.06", "O -2.31 1.52 -0.95", "O 3.08 1.55 -0.98", "Ir 0.37 -1.58 -4.41", "Ir 1.71 0.75 -4.40", "Ir -1.06 -2.35 -2.19", "Ir -0.99 0.76 -4.43", "Ir -2.37 -0.09 -2.21", "Ir 1.78 -2.35 -2.19", "Ir -0.94 2.38 -2.20", "Ir 3.09 -0.09 -2.19", "Ir 1.67 2.37 -2.19", "O 0.36 -3.15 -0.97", "Ir 4.38 -2.34 -2.18"]}, "run_times": ["the ground state of a slab in VASP, in PBEsol and then RPBE and then r²SCAN (77 atoms): 2,315 s on 16 vCPUs (AMD EPYC).", "a core hole of a slab in VASP, in PBEsol and then RPBE and then r²SCAN, 4 runs (77 atoms): 2,652 to 3,059 s each on 16 vCPUs (AMD EPYC, Intel Xeon)."]}